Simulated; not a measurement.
{"material": "Cu₃Au(111) on Sr-ended SrZrO₃(101) (orthorhombic perovskite structure)", "family": "metal films on oxides and halides", "design": {"metal": "Cu3Au(111)", "substrate": "SrZrO3(101):Sr"}, "interface": "Cu₃Au(111) on Sr-ended SrZrO₃(101) (orthorhombic perovskite structure)", "metal_structure": "L1₂", "model": "A clean film on a clean face, at 0 K. It is strained to a common cell with at least six of its atoms to a layer, and never to a smaller one or a multiple of that, even where the two lattices match, so it usually meets the face at many different sites. The work of adhesion is the work to part them, or twice the metal's surface energy if that is less. The contact angle follows from it by the Young–Dupré equation.", "method": "r²SCAN+rVV10 with PAW at 450 eV, in the DFT code. The learned potential PET-MAD searched for the face's reconstruction and the film's placing, and DFT relaxed the lowest that it found, with the ceramic's lower half held and the film's outer layers rigid. There is no dipole correction. Each material's crystal and surface energy, and an insulator's band edges, were calculated once beforehand, and aren't among this design's timed runs.", "check_against_measurements": {"summary": "The work of adhesion was compared with published wetting, mostly read at second hand (Harding 1970, Ogino 1973, Li 1992, Gladkikh 2015, and others). Nearly all is of liquid drops, whose works were divided by 0.78, the median ratio of the liquids' measured tensions to the calculated surface energies. On 46 pairs, changes were 0.73 J/m² off, against 0.84 for predicting none, but changes of substrate alone were no better than predicting none, and Fe, Co and Ni on silica came out about 1 J/m² too low. So the least change is supported only for a change of metal. A single contact angle, fitted to all pairs, does better, at 0.60. Pairs that reacted in the laboratory were left out, though some are allowed here, such as Ti on MgO. The angle was not scored, and the height and the barrier are unchecked. Three pairs that were found later, on Y₂O₃ and BaTiO₃, were missed by 0.4 to 0.6 J/m², and leave those figures nearly as they are. Only 16 of the listed crystals were compared, so the rest are unchecked, as are films of Sb, Bi and compounds.", "properties": {"work of adhesion": {"bar": "missed, with an error in a change of 0.73 J/m² where at most 0.45 was allowed, and 73% of signs right where 80% were needed", "least_change_taken_as_resolved": "0.8 J/m²"}}, "failed": {"a work of adhesion's change between two substrates": "an error in a change of 0.68 J/m², against a bar of 0.45 and 0.60 for predicting no change"}}, "known_limit": "The work to part is the strained film's, while the metal's surface energy is the unstrained one. The contact angle, the cap on the work of adhesion and any interface energy therefore mix the two, and may be biased where the strain changes the film's area by over 5%, as it does in this cell. The size of that bias wasn't calculated.", "warnings": ["This face's ending names its highest atoms, or an ionic crystal's highest cation, which needn't make up its whole outer plane.", "To fit the cell, the film is strained by over 7% in one direction, far more than a thick film would hold. The work to part is that strained film's, while the metal's surface energy, which sets the contact angle and caps the work of adhesion, is the unstrained one.", "The film is perfectly ordered, and none of its elements is let gather at a face. Its contact angle is only formal."], "caution": "Some of these results are doubtful; see the notes after them.", "work_of_adhesion_J_per_m2": 1.38, "work_to_part_J_per_m2": 1.38, "work_to_part_before_sides_relax_J_per_m2": 1.92, "work_to_part_by_PET_MAD_J_per_m2": 1.1, "given_back_as_sides_relax_J_per_m2": {"film": 0.45, "ceramic": 0.09}, "contact_angle_degrees": 99, "metal_surface_energy_J_per_m2": 1.63, "ceramic_surface_energy_mean_of_both_faces_J_per_m2": 1.44, "first_layer_above_highest_ceramic_atom_angstrom": 2.6, "first_layer_to_nearest_ceramic_atom": {"Au–Sr": {"least_angstrom": 3.17, "mean_angstrom": 3.28, "film_atoms": 6, "film_atoms_near_the_least": 6, "near_means_within_angstrom": 0.35}, "Au–O": {"least_angstrom": 3.52, "mean_angstrom": 3.75, "film_atoms": 6, "film_atoms_near_the_least": 5, "near_means_within_angstrom": 0.35}, "Au–Zr": {"least_angstrom": 5.4, "mean_angstrom": 5.49, "film_atoms": 6, "film_atoms_near_the_least": 6, "near_means_within_angstrom": 0.35}, "Cu–Sr": {"least_angstrom": 3.25, "mean_angstrom": 3.4, "film_atoms": 18, "film_atoms_near_the_least": 18, "near_means_within_angstrom": 0.35}, "Cu–O": {"least_angstrom": 1.91, "mean_angstrom": 2.94, "film_atoms": 18, "film_atoms_near_the_least": 8, "near_means_within_angstrom": 0.35}, "Cu–Zr": {"least_angstrom": 3.84, "mean_angstrom": 4.82, "film_atoms": 18, "film_atoms_near_the_least": 8, "near_means_within_angstrom": 0.35}}, "in_the_top_angstrom_of_a_cell_of_the_bare_face": "4 O and 4 Sr", "area_angstrom2": 134.3, "film_principal_strains": [0.0387, -0.0988], "angle_as_laid_between_film_shortest_in_plane_bond_and_face_shortest_repeat_degrees": 0.0, "k_mesh": [3, 2, 1], "electron_barrier_with_HSE06_edges_eV": 1.98, "ceramic_HSE06_gap_on_its_mesh_eV": 5.34, "barrier_range_over_the_middle_atoms_eV": 0.81, "barrier_definition": "The bulk's HSE06 conduction edge, lined up on the electrostatic potential at the slab's middle atoms, less the slab's r²SCAN+rVV10 Fermi level. The range is the span of those atoms' line-ups. That span is between single sites of a thin, relaxed slab, and isn't the mean's error. In 173 test designs the innermost atoms alone moved the mean by at most about 0.25 eV.", "bulk_HSE06_and_r2SCAN_edges_seconds_on_16_CPUs": 61, "crystals": ["SrZrO₃ is indexed in Pnma, with a = 5.824 Å, b = 8.187 Å, c = 5.776 Å, as DFT relaxed it. It started from the Crystallography Open Database's entry 1528398, which PET-MAD relaxed first.", "Cu₃Au is indexed in Pm-3m, with a = 3.716 Å, as DFT relaxed it. It started from the Crystallography Open Database's entry 9013496, which PET-MAD relaxed first."], "structure_relaxed_by_PET_MAD": {"cell_angstrom": [[8.203, 0.0, 0.0], [0.0, 16.375, 0.0], [0.0, 0.0, 27.031]], "elements": ["Sr", "Sr", "Sr", "Sr", "O", "O", "O", "O", "O", "O", "O", "O", "Sr", "Sr", "Sr", "Sr", "O", "O", "O", "O", "O", "O", "O", "O", "Zr", "Zr", "Zr", "Zr", "Zr", "Zr", "Zr", "Zr", "O", "O", "O", "O", "O", "O", "O", "O", "Sr", "Sr", "Sr", "Sr", "O", "O", "O", "O", "O", "O", "O", "O", "Sr", "Sr", "Sr", "Sr", "O", "O", "O", "O", "O", "O", "O", "O", "Zr", "Zr", "Zr", "Zr", "Zr", "Zr", "Zr", "Zr", "O", "O", "O", "O", "O", "O", "O", "O", "Cu", "Cu", "Cu", "Cu", "Cu", "Cu", "Cu", "Cu", "Cu", "Cu", "Cu", "Cu", "Cu", "Cu", "Cu", "Cu", "Cu", "Cu", "Au", "Au", "Au", "Au", "Au", "Au", "Cu", "Cu", "Cu", "Cu", "Cu", "Cu", "Cu", "Cu", "Cu", "Cu", "Cu", "Cu", "Cu", "Cu", "Cu", "Cu", "Cu", "Cu", "Au", "Au", "Au", "Au", "Au", "Au", "Cu", "Cu", "Cu", "Cu", "Cu", "Cu", "Cu", "Cu", "Cu", "Cu", "Cu", "Cu", "Cu", "Cu", "Cu", "Cu", "Cu", "Cu", "Au", "Au", "Au", "Au", "Au", "Au", "Cu", "Cu", "Cu", "Cu", "Cu", "Cu", "Cu", "Cu", "Cu", "Cu", "Cu", "Cu", "Cu", "Cu", "Cu", "Cu", "Cu", "Cu", "Au", "Au", "Au", "Au", "Au", "Au"], "positions_angstrom": [[6.208, 2.055, 12.098], [6.203, 10.225, 12.098], [1.925, 2.041, 12.082], [1.919, 10.238, 12.083], [4.362, 4.42, 12.004], [4.334, 12.66, 12.02], [4.368, 7.864, 12.005], [4.332, 15.995, 12.018], [7.985, 3.841, 12.045], [8.051, 11.941, 12.037], [8.056, 0.342, 12.038], [7.982, 8.446, 12.044], [2.318, 6.137, 11.953], [2.298, 14.328, 11.795], [6.257, 6.142, 11.788], [6.265, 14.324, 11.956], [0.327, 6.142, 10.382], [0.255, 14.329, 10.397], [2.108, 3.727, 10.267], [2.113, 11.949, 10.257], [2.114, 0.331, 10.255], [2.108, 8.555, 10.269], [4.544, 2.042, 10.212], [4.545, 10.24, 10.21], [0.072, 8.174, 10.01], [0.064, 16.368, 10.012], [0.074, 4.108, 10.01], [0.063, 12.288, 10.011], [4.157, 8.181, 10.0], [4.173, -0.015, 10.0], [4.157, 4.1, 9.999], [4.172, 12.296, 10.0], [3.743, 6.141, 9.743], [3.77, 14.328, 9.676], [6.216, 4.425, 9.72], [6.218, 12.602, 9.746], [6.216, 7.854, 9.719], [6.218, 16.055, 9.748], [8.013, 2.052, 9.653], [8.012, 10.229, 9.65], [2.035, 2.047, 8.07], [2.035, 10.234, 8.07], [6.082, 2.047, 8.014], [6.082, 10.234, 8.014], [0.383, 4.418, 7.916], [0.383, 12.606, 7.916], [0.383, 7.863, 7.916], [0.383, 16.05, 7.916], [3.889, 3.769, 7.914], [3.889, 11.956, 7.914], [3.889, 0.325, 7.914], [3.889, 8.512, 7.914], [6.393, 6.141, 7.815], [6.393, 14.328, 7.815], [2.253, 6.137, 7.576], [2.253, 14.324, 7.576], [4.343, 6.136, 6.148], [4.343, 14.324, 6.148], [6.255, 3.98, 6.286], [6.255, 12.167, 6.286], [6.254, 0.105, 6.282], [6.254, 8.293, 6.282], [0.217, 2.044, 6.198], [0.217, 10.232, 6.198], [4.196, 8.251, 5.964], [4.196, 0.063, 5.964], [0.126, 8.172, 5.985], [0.126, 16.359, 5.985], [0.12, 4.105, 5.985], [0.12, 12.293, 5.985], [4.192, 4.021, 5.963], [4.192, 12.208, 5.963], [8.1, 6.135, 5.69], [8.1, 14.323, 5.69], [2.16, 4.237, 5.731], [2.16, 12.425, 5.731], [2.164, 8.024, 5.724], [2.164, 16.212, 5.724], [4.224, 2.042, 5.5], [4.224, 10.229, 5.5], [8.282, 2.045, 15.047], [3.994, 16.11, 13.913], [8.06, 7.906, 13.896], [4.355, 4.335, 13.93], [8.412, 12.544, 13.841], [4.128, 10.241, 14.997], [8.057, 4.37, 13.899], [4.127, 2.035, 14.994], [8.279, 10.23, 15.048], [4.356, 7.945, 13.931], [8.415, 16.108, 13.84], [3.993, 12.545, 13.915], [6.265, 3.44, 15.25], [2.157, 0.586, 15.211], [6.265, 8.836, 15.25], [3.166, 6.141, 15.24], [7.241, 14.327, 15.21], [2.156, 11.686, 15.21], [2.104, 3.647, 14.995], [6.206, 0.494, 15.046], [2.102, 8.632, 14.994], [5.962, 6.138, 14.998], [1.769, 14.323, 14.949], [6.206, 11.783, 15.049], [2.406, 2.095, 17.208], [6.364, 15.586, 17.282], [2.258, 7.397, 17.281], [6.731, 4.918, 17.254], [2.616, 13.108, 17.239], [6.515, 10.288, 17.25], [2.259, 4.879, 17.28], [6.516, 1.989, 17.249], [2.408, 10.183, 17.208], [6.733, 7.358, 17.253], [2.616, 15.542, 17.241], [6.364, 13.068, 17.282], [0.351, 3.401, 17.109], [4.444, 0.695, 17.105], [0.352, 8.878, 17.111], [4.544, 6.138, 17.287], [0.429, 14.326, 17.288], [4.446, 11.582, 17.11], [4.477, 3.537, 17.128], [0.384, 0.542, 17.137], [4.477, 8.736, 17.126], [0.495, 6.14, 15.736], [4.556, 14.328, 15.831], [0.383, 11.734, 17.137], [0.888, 4.775, 19.385], [4.99, 2.046, 19.385], [0.888, 10.233, 19.385], [4.99, 7.504, 19.385], [0.888, 15.692, 19.385], [4.99, 12.962, 19.385], [0.888, 2.046, 19.385], [4.99, 15.692, 19.385], [0.888, 7.504, 19.385], [4.99, 4.775, 19.385], [0.888, 12.962, 19.385], [4.99, 10.233, 19.385], [2.939, 3.41, 19.385], [7.04, 0.681, 19.385], [2.939, 8.869, 19.385], [7.04, 6.14, 19.385], [2.939, 14.327, 19.385], [7.04, 11.598, 19.385], [7.04, 3.41, 19.385], [2.939, 0.681, 19.385], [7.04, 8.869, 19.385], [2.939, 6.14, 19.385], [7.04, 14.327, 19.385], [2.939, 11.598, 19.385], [7.724, 2.046, 21.531], [3.623, 15.692, 21.531], [7.724, 7.504, 21.531], [3.623, 4.775, 21.531], [7.724, 12.962, 21.531], [3.623, 10.233, 21.531], [7.724, 4.775, 21.531], [3.623, 2.046, 21.531], [7.724, 10.233, 21.531], [3.623, 7.504, 21.531], [7.724, 15.692, 21.531], [3.623, 12.962, 21.531], [5.673, 3.41, 21.531], [1.572, 0.681, 21.531], [5.673, 8.869, 21.531], [1.572, 6.14, 21.531], [5.673, 14.327, 21.531], [1.572, 11.598, 21.531], [1.572, 3.41, 21.531], [5.673, 0.681, 21.531], [1.572, 8.869, 21.531], [5.673, 6.14, 21.531], [1.572, 14.327, 21.531], [5.673, 11.598, 21.531]]}, "structure_relaxed_by_DFT": {"cell_angstrom": [[8.203, 0.0, 0.0], [0.0, 16.375, 0.0], [0.0, 0.0, 27.031]], "elements": ["Sr", "Sr", "Sr", "Sr", "O", "O", "O", "O", "O", "O", "O", "O", "Sr", "Sr", "Sr", "Sr", "O", "O", "O", "O", "O", "O", "O", "O", "Zr", "Zr", "Zr", "Zr", "Zr", "Zr", "Zr", "Zr", "O", "O", "O", "O", "O", "O", "O", "O", "Sr", "Sr", "Sr", "Sr", "O", "O", "O", "O", "O", "O", "O", "O", "Sr", "Sr", "Sr", "Sr", "O", "O", "O", "O", "O", "O", "O", "O", "Zr", "Zr", "Zr", "Zr", "Zr", "Zr", "Zr", "Zr", "O", "O", "O", "O", "O", "O", "O", "O", "Cu", "Cu", "Cu", "Cu", "Cu", "Cu", "Cu", "Cu", "Cu", "Cu", "Cu", "Cu", "Cu", "Cu", "Cu", "Cu", "Cu", "Cu", "Au", "Au", "Au", "Au", "Au", "Au", "Cu", "Cu", "Cu", "Cu", "Cu", "Cu", "Cu", "Cu", "Cu", "Cu", "Cu", "Cu", "Cu", "Cu", "Cu", "Cu", "Cu", "Cu", "Au", "Au", "Au", "Au", "Au", "Au", "Cu", "Cu", "Cu", "Cu", "Cu", "Cu", "Cu", "Cu", "Cu", "Cu", "Cu", "Cu", "Cu", "Cu", "Cu", "Cu", "Cu", "Cu", "Au", "Au", "Au", "Au", "Au", "Au", "Cu", "Cu", "Cu", "Cu", "Cu", "Cu", "Cu", "Cu", "Cu", "Cu", "Cu", "Cu", "Cu", "Cu", "Cu", "Cu", "Cu", "Cu", "Au", "Au", "Au", "Au", "Au", "Au"], "positions_angstrom": [[6.205, 2.056, 12.065], [6.206, 10.223, 12.065], [1.902, 2.042, 12.068], [1.902, 10.236, 12.067], [4.381, 4.436, 11.997], [4.329, 12.683, 12.015], [4.376, 7.843, 11.997], [4.329, 15.969, 12.015], [7.977, 3.845, 12.044], [8.064, 11.919, 12.038], [8.064, 0.36, 12.038], [7.978, 8.433, 12.044], [2.323, 6.14, 11.916], [2.314, 14.326, 11.791], [6.27, 6.14, 11.768], [6.269, 14.327, 11.932], [0.325, 6.14, 10.373], [0.26, 14.327, 10.406], [2.109, 3.741, 10.277], [2.114, 11.951, 10.256], [2.114, 0.328, 10.256], [2.108, 8.539, 10.276], [4.532, 2.04, 10.216], [4.532, 10.239, 10.215], [0.074, 8.17, 9.998], [0.07, 16.364, 10.003], [0.074, 4.109, 9.997], [0.07, 12.291, 10.003], [4.158, 8.18, 9.987], [4.17, -0.018, 9.989], [4.159, 4.099, 9.987], [4.17, 12.297, 9.989], [3.754, 6.14, 9.73], [3.775, 14.327, 9.664], [6.217, 4.418, 9.721], [6.22, 12.6, 9.764], [6.216, 7.861, 9.721], [6.22, 16.054, 9.764], [8.012, 2.051, 9.669], [8.011, 10.228, 9.669], [2.035, 2.047, 8.07], [2.035, 10.234, 8.07], [6.082, 2.047, 8.014], [6.082, 10.234, 8.014], [0.383, 4.418, 7.916], [0.383, 12.606, 7.916], [0.383, 7.863, 7.916], [0.383, 16.05, 7.916], [3.889, 3.769, 7.914], [3.889, 11.956, 7.914], [3.889, 0.325, 7.914], [3.889, 8.512, 7.914], [6.393, 6.141, 7.815], [6.393, 14.328, 7.815], [2.253, 6.137, 7.576], [2.253, 14.324, 7.576], [4.343, 6.136, 6.148], [4.343, 14.324, 6.148], [6.255, 3.98, 6.286], [6.255, 12.167, 6.286], [6.254, 0.105, 6.282], [6.254, 8.293, 6.282], [0.217, 2.044, 6.198], [0.217, 10.232, 6.198], [4.196, 8.251, 5.964], [4.196, 0.063, 5.964], [0.126, 8.172, 5.985], [0.126, 16.359, 5.985], [0.12, 4.105, 5.985], [0.12, 12.293, 5.985], [4.192, 4.021, 5.963], [4.192, 12.208, 5.963], [8.1, 6.135, 5.69], [8.1, 14.323, 5.69], [2.16, 4.237, 5.731], [2.16, 12.425, 5.731], [2.164, 8.024, 5.724], [2.164, 16.212, 5.724], [4.224, 2.042, 5.5], [4.224, 10.229, 5.5], [8.278, 2.057, 15.036], [3.997, 16.139, 13.899], [8.054, 7.917, 13.897], [4.363, 4.323, 13.905], [8.414, 12.527, 13.835], [4.129, 10.237, 14.966], [8.054, 4.359, 13.896], [4.13, 2.04, 14.967], [8.28, 10.221, 15.035], [4.363, 7.954, 13.905], [8.414, 16.126, 13.835], [3.997, 12.512, 13.899], [6.256, 3.426, 15.218], [2.154, 0.611, 15.182], [6.256, 8.853, 15.218], [3.167, 6.138, 15.192], [7.238, 14.326, 15.16], [2.154, 11.668, 15.182], [2.106, 3.633, 14.974], [6.208, 0.514, 15.021], [2.107, 8.642, 14.973], [5.973, 6.139, 14.949], [1.77, 14.327, 14.913], [6.209, 11.762, 15.021], [2.41, 2.101, 17.173], [6.372, 15.583, 17.223], [2.27, 7.398, 17.229], [6.734, 4.917, 17.201], [2.615, 13.111, 17.19], [6.516, 10.294, 17.211], [2.271, 4.878, 17.229], [6.517, 1.983, 17.21], [2.41, 10.176, 17.173], [6.734, 7.361, 17.201], [2.615, 15.542, 17.189], [6.373, 13.069, 17.224], [0.359, 3.401, 17.112], [4.446, 0.69, 17.088], [0.359, 8.877, 17.111], [4.546, 6.138, 17.228], [0.428, 14.326, 17.233], [4.445, 11.587, 17.087], [4.481, 3.538, 17.092], [0.386, 0.545, 17.104], [4.48, 8.739, 17.092], [0.501, 6.137, 15.712], [4.558, 14.325, 15.779], [0.386, 11.732, 17.104], [0.89, 4.774, 19.325], [4.991, 2.045, 19.325], [0.89, 10.233, 19.325], [4.991, 7.504, 19.325], [0.89, 15.691, 19.325], [4.991, 12.962, 19.325], [0.89, 2.045, 19.325], [4.991, 15.691, 19.325], [0.89, 7.504, 19.325], [4.991, 4.774, 19.325], [0.89, 12.962, 19.325], [4.991, 10.233, 19.325], [2.94, 3.41, 19.325], [7.042, 0.681, 19.325], [2.94, 8.868, 19.325], [7.042, 6.139, 19.325], [2.94, 14.326, 19.325], [7.042, 11.597, 19.325], [7.042, 3.41, 19.325], [2.94, 0.681, 19.325], [7.042, 8.868, 19.325], [2.94, 6.139, 19.325], [7.042, 14.326, 19.325], [2.94, 11.597, 19.325], [7.725, 2.045, 21.47], [3.624, 15.691, 21.47], [7.725, 7.504, 21.47], [3.624, 4.774, 21.47], [7.725, 12.962, 21.47], [3.624, 10.233, 21.47], [7.725, 4.774, 21.47], [3.624, 2.045, 21.47], [7.725, 10.233, 21.47], [3.624, 7.504, 21.47], [7.725, 15.691, 21.47], [3.624, 12.962, 21.47], [5.675, 3.41, 21.47], [1.573, 0.681, 21.47], [5.675, 8.868, 21.47], [1.573, 6.139, 21.47], [5.675, 14.326, 21.47], [1.573, 11.597, 21.47], [1.573, 3.41, 21.47], [5.675, 0.681, 21.47], [1.573, 8.868, 21.47], [5.675, 6.139, 21.47], [1.573, 14.326, 21.47], [5.675, 11.597, 21.47]]}, "notes_on_the_results": {"warnings": ["The first layer has been pulled out of shape. For 2 of its 18 Cu, the nearest atom of the film's other layers is 3.37 Å away, against 2.54 Å as it was laid. Parting the film just behind that layer wasn't calculated.", "In every placing that PET-MAD tried, some atom left its layer, so this interface is not abrupt."]}, "run_times": ["search of a film's placings with PET-MAD (176 atoms): 360 s on 16 vCPUs (AMD EPYC).", "r²SCAN+rVV10 relaxation of a slab, 6 runs (80 to 176 atoms): 110 to 3,213 s each on 16 vCPUs (AMD EPYC, Intel Xeon).", "r²SCAN+rVV10 levels of a slab (176 atoms): 263 s on 16 vCPUs (AMD EPYC)."]}